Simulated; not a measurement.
{"formula": "TiV2B", "space_group": "Cmcm", "property": "Bader charges", "method": {"name": "r²SCAN, with Bader's analysis of the density", "program": "our DFT code", "known_error": "In our tests on over 100 crystals, our DFT code's and VASP's mean charges of an element differed by 0.01 e in the median, and by about 0.3 e at most, in perchlorates, where our DFT code's match a calculation with all the electrons."}, "notes": ["A Bader charge is not an oxidation state: in a salt it's usually smaller, and in an alloy it also counts how the atoms share the space.", "Our own script averages the atoms' charges, and gives any maximum of the density on a bond between two like atoms of a non-metal or metalloid to those atoms.", "Electrons between the atoms, as in an electride, count as an atom's unless the density has a maximum there."], "values": {"mean_charges_e": {"Ti": 1.15, "V": 0.32, "B": -1.8}, "mean_basin_volumes_Å3": {"Ti": 10.7, "V": 12.6, "B": 12.8}}, "structure": {"cell": {"a": 3.163, "b": 8.903, "c": 6.92}, "sites": [["Ti", "4c", 0, 0.0613, 0.25], ["V", "8f", 0, 0.3534, 0.051], ["B", "4c", 0, 0.7693, 0.25]], "relaxed_in": "r²SCAN", "starting_structure": "a calculated one from the Alexandria database"}, "ground_state": {"method": "r²SCAN", "program": "our DFT code", "energy_above_hull_meV_per_atom": 96, "magnetic_order": "none"}, "run_times": {"this_property": ["Our DFT code, r²SCAN single point with Bader charges (8 atoms, 960 k-points): 52 s on 4 vCPUs (Intel Xeon)."]}}